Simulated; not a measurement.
{"formula": "AuIrF6", "space_group": "P-1", "property": "band gap", "method": {"name": "HSE06, without phonons or spin–orbit coupling", "program": "The DFT code (and the DFT code for the ground state's spin–orbit coupling)", "known_error": "In our one test on a magnet of a 4d or 5d metal HSE06's gap was about 2 eV wider than the measured one, and in 44 magnetic insulators of 3d metals it missed by 0.7 eV on average."}, "notes": ["The least direct gap is taken within one spin.", "HSE06's band edges were sought on its k-mesh, at points where the ground state's bands lie at or near their edges, and where its own levels pointed to a narrower gap. So a place that symmetry doesn't fix is usually taken from those bands, and is only rough.", "Spin–orbit coupling, which is left out, may change this gap.", "An atomic sphere holds only a third to three quarters of a 4d or 5d ion's spin.", "Coordinates of k are in the reciprocal axes of the conventional cell.", "The remaining notes are on the crystal's structure and ground state.", "The magnetic orders were compared without spin–orbit coupling, which is strong on Ir, and can change which is lowest.", "r²SCAN can choose the wrong magnetic order, or give one to a crystal that really has none."], "structure": {"cell": {"a": 5.052, "b": 4.972, "c": 5.492, "alpha": 106.83, "beta": 93.1, "gamma": 117.76}, "sites": [["Au", "1a", 0, 0, 0], ["Ir", "1f", 0.5, 0, 0.5], ["F", "2i", 0.14, 0.6125, 0.2839], ["F", "2i", 0.256, 0.1356, 0.7032], ["F", "2i", 0.4382, 0.1946, 0.2529]], "relaxed_in": "r²SCAN", "starting_structure": "a calculated one from the Alexandria database"}, "values": {"band_gap_eV": 1.62, "gap_type": "indirect, but nearly direct", "valence_top_at": "near k = (0.34, 0.12, 0.21)", "conduction_bottom_at": "near k = (0.33, 0.17, 0.33)", "least_direct_gap_eV": 1.64, "least_direct_gap_at": "near k = (0.34, 0.12, 0.21)", "band_gap_with_spin_orbit_eV": null, "sizes_of_the_largest_moments_within_atomic_spheres_μB": {"Au": 0.59, "Ir": 0.56, "F": 0.11}}, "ground_state": {"method": "r²SCAN", "program": "The DFT code, and the DFT code for spin–orbit coupling, in r²SCAN's locally collinear form", "energy_above_hull_meV_per_atom": 31, "band_gap_eV": 0.4, "band_gap_with_spin_orbit_eV": 0.5, "magnetic_order": "ferromagnetic"}, "notes_on_the_results": {"notes": ["At their nearest, the two edges' k-points lie 0.18 Å⁻¹ apart.", "Both edges belong to the minority spin.", "HSE06 with spin–orbit coupling isn't set up here for magnets. The change that the coupling makes in r²SCAN would leave a gap of 1.70 eV, but what it does to this partly filled shell there needn't hold in HSE06.", "The remaining notes are on the crystal's structure and ground state.", "The two runs' gaps are 0.50 eV with the coupling and 0.42 eV without it. The gap with the coupling is given as it stands, so its difference from the ground state's own gap includes the change of PAW data. The spins' common axis was held where it started, and another may be lower in energy.", "With spin–orbit coupling, Ir's spin density can point many ways within each atom, and r²SCAN has no unique form for that. The run with it takes the locally collinear form, which follows the spin's direction at each point. The gap and Ir's spin can depend strongly on that choice, and on the code. The projected form, which is the DFT code's default and takes only the spin along one axis, tends to give narrower gaps, and the multicollinear form wider ones. None is known to be the most accurate."]}, "run_times": {"this_property": ["HSE06 single point with band energies (8 atoms, 72 k-points, bands at 12 k-points, spin-polarised): 42 s on 16 vCPUs (AMD EPYC)."]}}